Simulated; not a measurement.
{"formula": "MgMnGa4Se8", "space_group": "P-4", "property": "surface energy and band edges", "of": {"face": "(1 0 1)", "terminations": ["2 Se, with 2 Ga at 0.56 Å beneath it as cut", "2 Se, with MgMn at 0.67 Å beneath it as cut"]}, "method": {"name": "r²SCAN+rVV10 on a slab", "program": "dft"}, "notes": ["The cut breaks 2.9 Ga–Se (2.41 Å), 1.4 Mg–Se (2.57 Å) and 1.4 Mn–Se (2.54 Å) bonds per nm², for the two new faces together.", "The slab's two sides differ, so its energy and stress are their means, and any pair of numbers is in the order of the terminations.", "The slab is bare and stoichiometric. A learned potential (PET-OMat) chose its cut.", "The remaining notes are on the crystal's structure and ground state.", "Without a U, the gap in r²SCAN+rVV10 of a compound with moments on an open d shell can be several times too narrow.", "r²SCAN+rVV10 can choose the wrong magnetic order, or give one to a crystal that really has none."], "caution": "Some of these results are doubtful; see the notes after them.", "structure": {"cell": {"a": 5.685, "c": 10.767}, "sites": [["Mg", "1a", 0, 0, 0], ["Mn", "1d", 0.5, 0.5, 0.5], ["Ga", "1b", 0, 0, 0.5], ["Ga", "1c", 0.5, 0.5, 0], ["Ga", "2g", 0, 0.5, 0.2508], ["Se", "4h", 0.2327, 0.2484, 0.634], ["Se", "4h", 0.2537, 0.73, 0.8636]], "relaxed_in": "r²SCAN+rVV10", "starting_structure": "a calculated one, made by putting other elements into a structure from the Materials Project or the Crystallography Open Database and relaxing it with the learned potential PET-OMat", "slab": {"atoms": 84, "thickness_A": 30.2, "surface_cell": {"a": 5.68, "b": 12.18, "gamma": 90.0}}}, "values": {"mean_surface_energy_J_per_m2": null, "ionisation_energy_eV": null, "electron_affinity_eV": null}, "ground_state": {"method": "r²SCAN+rVV10", "program": "dft", "energy_above_hull_meV_per_atom": 0, "magnetic_order": "antiferromagnetic"}, "notes_on_the_results": {"notes": ["As cut, the slab has an electric field inside, from a polar cut or from charge that passes between its sides, and it wasn't relaxed. Another termination of this face needn't have one. Such a field tilts a slab's levels, and makes its energy depend on its thickness. So its figures are unreliable, and none is given as a value."], "on_the_method": {"known_error": "None applies, since it gives no value."}}, "run_times": {"this_property": ["The learned potential PET-OMat, first guess at the structure, which DFT may not use (28 atoms): 9 s on 4 vCPUs (AMD EPYC).", "The learned potential PET-OMat, screening and relaxations of candidate slabs, 5 runs: from 80 s (at most 96 atoms, 1 face) to 3.0 min (at most 96 atoms, 7 faces) on 16 vCPUs (AMD EPYC), summing to 10 min.", "r²SCAN+rVV10 single point, 26 runs (spin-polarised): from 15 s (28 atoms, 24 k-points) to 6.2 min (84 atoms, 8 k-points, cell with vacuum) on 16 vCPUs, summing to 70 min.", "r²SCAN+rVV10 single point, 5 runs (spin-polarised, cell with vacuum): from 8.2 min (140 atoms, 20 k-points) to 27 min (84 atoms, 50 k-points) on 32 vCPUs, summing to 86 min.", "r²SCAN+rVV10 relaxation in a fixed cell, 8 runs (spin-polarised, cell with vacuum): from 67 s (56 atoms, 4 k-points, 5 steps) to 14 min (140 atoms, 4 k-points, 10 steps) on 16 vCPUs (AMD EPYC), summing to 37 min.", "r²SCAN+rVV10 single point with band energies, 5 runs (spin-polarised): from 13 s (28 atoms, 12 k-points, bands at 1 k-point) to 21 min (140 atoms, 4 k-points, bands at 14 k-points, cell with vacuum) on 16 vCPUs (AMD EPYC), summing to 70 min.", "HSE06 single point with band energies (28 atoms, 12 k-points, bands at 3 k-points, spin-polarised): 1.8 min on 32 vCPUs (AMD EPYC).", "HSE06 single point, 4 runs (spin-polarised, cell with vacuum): from 4.5 min (56 atoms, 2 k-points) to 11 min (84 atoms, 2 k-points) on 16 vCPUs (AMD EPYC), summing to 29 min.", "Together these used 104 vCPU-hours.", "These runs were for 7 cuts of its faces together."]}}